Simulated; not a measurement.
{"formula": "La6CuAl", "space_group": "I4/mmm", "property": "electric field gradients and quadrupole couplings", "method": {"name": "r²SCAN", "program": "dft", "known_error": "These runs use the DFT code's usual PAW data, as the ground state did."}, "notes": ["The gradients are for atoms at rest. Vzz is the tensor's principal value of largest size. A coupling is the size of eQVzz/h, for the isotope's tabulated quadrupole moment Q (Stone, IAEA, INDC(NDS)-0833, 2021). A site's number counts its element's sites in the structure's order.", "The gradients are those of the magnetic state, whose order, uneven filling of the orbitals or slight distortion can give a site a gradient or an asymmetry that the structure's symmetry forbids. Where it makes a site's atoms differ, the largest is given. An NQR line leaves out the hyperfine field of that order, which would split it.", "The remaining notes are on the crystal's structure and ground state.", "r²SCAN can give a metal moments that are too large, or that the real one lacks, and can choose the wrong order."], "caution": "Some of these results are doubtful; see the notes after them.", "structure": {"cell": {"a": 5.451, "c": 17.44}, "sites": [["La", "4e", 0, 0, 0.255], ["La", "8g", 0, 0.5, 0.0998], ["Cu", "2a", 0, 0, 0], ["Al", "2b", 0, 0, 0.5]], "relaxed_in": "r²SCAN", "starting_structure": "a calculated one from the Alexandria database"}, "values": {"sites": {"La1": {"Vzz_1e21_V_per_m2": 3.38, "asymmetry": 0.0, "isotope": "139La", "quadrupole_coupling_size_MHz": 16.9, "highest_NQR_line_MHz": 3.61}, "La2": {"Vzz_1e21_V_per_m2": 6.95, "asymmetry": 0.2, "isotope": "139La", "quadrupole_coupling_size_MHz": 34.6, "highest_NQR_line_MHz": 7.39}, "Cu": {"Vzz_1e21_V_per_m2": 0.24, "asymmetry": 0.0, "Vzz_axis": "along c", "isotope": "63Cu", "quadrupole_coupling_size_MHz": 1.28, "highest_NQR_line_MHz": 0.638}, "Al": {"Vzz_1e21_V_per_m2": -0.06, "asymmetry": 0.0, "isotope": "27Al", "quadrupole_coupling_size_MHz": 0.219, "highest_NQR_line_MHz": 0.066}}}, "ground_state": {"method": "r²SCAN", "program": "dft", "energy_above_hull_meV_per_atom": null, "magnetic_order": "antiferromagnetic"}, "notes_on_the_results": {"notes": ["By Löwdin's projections in the DFT code, Cu's d orbitals hold 9.73 electrons, and dxy + dx²−y² − (dxz + dyz)/2 − dz² is +0.02, with z along the axis of Vzz. These counts move charge from anions to cations, so they compare only between sites with like neighbours, and to about 0.03 electron. A positive imbalance makes Vzz more positive, but uneven p orbitals, which aren't counted, often outweigh it.", "At La1, La2 and Al, a coarser mesh of k-points may change the gradient by up to a quarter, or by 0.04 × 10²¹ V/m² where it is small.", "The remaining notes are on the crystal's structure and ground state.", "We don't give the energy above the hull, which is in doubt."]}, "run_times": {"this_property": ["r²SCAN single point with electric field gradients (8 atoms, 1,728 k-points, spin-polarised): 2.0 min on 16 vCPUs (Intel Xeon).", "r²SCAN single point with electric field gradients on a coarser k-mesh as a check (8 atoms, 800 k-points, spin-polarised): 9.3 min on 4 vCPUs (Intel Xeon).", "r²SCAN single point, 2 runs (8 atoms, 392 k-points, spin-polarised): 2.8 to 3.3 min each on 4 vCPUs (AMD EPYC).", "Together these used 94 vCPU-minutes."]}}